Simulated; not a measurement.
{"formula": "Cs2BaV2O7", "space_group": "R-3m", "property": "refractive index and optical absorption", "method": {"name": "r²SCAN by independent particles, moved to HSE06's gap, without excitons, local fields, phonons or spin–orbit coupling", "program": "dft", "known_error": "In our tests on 54 crystals with direct gaps over 1.2 eV, it missed the refractive index measured below the gap by 3% on average, while Abbe numbers were about a quarter too high, and absorption near the edge was often only half the measured."}, "notes": ["The onsets share the error of HSE06's gap. In our tests on 35 oxides of early transition metals to which it gave over 4 eV, HSE06's gap was always wider than the measured one, mostly an edge of absorption, by 1.0 eV on average.", "The remaining notes are on the crystal's structure and ground state.", "In a chromate or an alkali metal's vanadate, the gap in r²SCAN can be too wide, as four were by 15 to 23% in our tests."], "structure": {"cell": {"a": 6.57, "c": 22.858}, "sites": [["Cs", "6c", 0, 0, 0.259], ["Ba", "3a", 0, 0, 0], ["V", "6c", 0, 0, 0.4218], ["O", "3b", 0, 0, 0.5], ["O", "18h", 0.1395, 0.8605, 0.6031]], "relaxed_in": "r²SCAN", "starting_structure": "a calculated one from the Alexandria database"}, "values": {"refractive_index_at_long_wavelengths": 1.72, "electronic_permittivity": 2.97, "refractive_index_at_589_nm": 1.76, "refractive_index_at_589_nm_by_polarisation": {"across c": 1.78, "along c": 1.72}, "birefringence_at_long_wavelengths": 0.062, "birefringence_at_589_nm": 0.064, "abbe_number": 28, "onset_of_direct_absorption_at_1_per_μm_eV": 5.24, "onset_above_band_gap_eV": 0.15, "onset_of_direct_absorption_at_10_per_μm_eV": 5.28, "direct_absorption_at_589_nm_per_μm": 0, "efficiency_of_an_ideal_solar_cell_0.5_μm_thick_by_direct_absorption_percent": 0.0}, "ground_state": {"method": "r²SCAN", "program": "dft", "energy_above_hull_meV_per_atom": 45, "magnetic_order": "none"}, "notes_on_the_results": {"notes": ["Every transition is moved up by 1.20 eV, which makes the least direct gap 5.17 eV, as in HSE06. The band gap in HSE06 is 5.09 eV, and without phonons nothing is absorbed between the two.", "The transition across r²SCAN's least direct gap, at Γ, is forbidden or nearly so: its Kane energy 2|p|²/m is under 0.01 eV. The first transition at that point whose mean Kane energy is 1 eV or more lies 0.14 eV higher.", "Up to 12 eV, the mean ε₂, smoothed by 0.1 eV, has 6 peaks, of which the lowest in energy and the most prominent are 4.7 at 5.4 eV, 3.1 at 6.4 eV, 4.5 at 8.1 eV and 4.4 at 9.8 eV."]}, "run_times": {"this_property": ["HSE06 single point with band energies (12 atoms, 25 k-points, bands at 4 k-points): 16 s on 16 vCPUs (Intel Xeon).", "r²SCAN single point with independent-particle optics (12 atoms, 108 k-points, 116 bands, k·p interpolation between the k-points): 89 s on 4 vCPUs (Intel Xeon).", "r²SCAN single point with independent-particle optics (12 atoms, 108 k-points, 1 k-point for the optics, 42 empty bands): 26 s on 4 vCPUs (Intel Xeon).", "Together these used 12 vCPU-minutes."]}}